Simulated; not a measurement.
{"reaction": "HfCp(NMe2)3 → HfCpH(NMe2)2 + MeN=CH2", "what": "β-Hydride elimination from NMe2 in (cyclopentadienyl)tris(dimethylamido)hafnium, in the gas", "ligands": {"Cp": "cyclopentadienyl", "NMe2": "dimethylamido"}, "about": "Each species is calculated as one uncharged molecule in vacuum, in its lowest form found, whatever its form in a real solid, liquid or vapour. Molecules are chosen to fill series, and some have never been made.", "series": ["β-Hydride elimination from NMe2 in MCp(NMe2)3, in the gas", "β-Hydride elimination from X in HfCpX3, in the gas", "β-Hydride elimination from NMe2 in Hf(NMe2)3Z, in the gas"], "method": {"program": "The DFT code, in Gaussian basis sets, with all electrons and scalar relativity (X2C).", "structures": "Shapes, conformers and spins were searched with the learned potential OrbMol-v2. The lowest few of each spin were then relaxed in PBE0-D3(BJ), which also gave the harmonic vibrations. That used x2c-TZVPPall on C and H, and the energies' basis on other atoms.", "energies": "Single points on those structures, each with a search for lower electronic states, in x2c-TZVPPall (quadruple zeta from K on) with added diffuse functions, and with no counterpoise correction. Open shells are unrestricted, and so is a singlet where that lowers it. Each species has the spin that is lowest in ωB97M-V, which is the main method. ωB97M(2) is a double hybrid.", "CCSD(T)": "On restricted Hartree–Fock orbitals, in x2c-TZVPPall, plus MP2's change on going to x2c-QZVPPall with added diffuse functions. Hf to Hg instead have cc-pwCVTZ-PP and cc-pwCVQZ-PP, with core potentials. The valence is correlated, with any shells just under it, and the rest is frozen. It isn't extrapolated to a complete basis.", "thermal_terms": "An ideal gas at 1 bar, of rigid rotors with PBE0-D3(BJ)'s unscaled harmonic vibrations. The entropy of modes under about 100 cm⁻¹ is damped by Grimme's formula. Only one conformer counts, so entropies and free energies of floppy molecules are rough. All the methods share these terms, and the spin–orbit shift.", "charges_and_bond_orders": "Intrinsic charges and spin populations come from the DFT code's own form of intrinsic atomic orbitals, and bond orders are Wiberg–Mayer indices in similar orbitals.", "spin_orbit_coupling": "Its shift is that of self-consistent two-component PBE0, in a triple-zeta basis with spin–orbit core potentials on heavy atoms. A light degenerate radical has its first-order lowering instead, and a free F, Cl or Br atom has its hydride's shift plus that lowering (an atom's from the DFT code's built-in PBE atom)."}, "check_against_measurements": "This kind of step is unchecked, as the check had no such case. On 16 measured enthalpies of reductive elimination (of H2, CH4, SiH4 or a halogen, mostly from groups 13 and 14), ωB97M-V is off by a mean of 11 kJ/mol (3.7%), and passes the marks that were set beforehand.", "check_of_the_search": "Of 139 random reactions that were searched again, with 2.5 times the effort and other random starts, 0 of 263 species and 2 of 32 saddles came out over 4 kJ/mol lower. The largest fall in a barrier was 41 kJ/mol (13%). The reaction enthalpies moved by a mean of 0.1 kJ/mol (0.04%). That leaves out 1 whose repeat hadn't ended.", "products_less_reactants": {"enthalpy_at_298_K_kJ_per_mol": {"ωB97M-V": 178.1, "PBE0-D3(BJ)": 188.3, "r²SCAN-D4": 184.4, "ωB97M(2)": 182.2, "CCSD(T)": 181.6}, "agreement": "The 5 values agree on its sign. They span 10 kJ/mol, or 6% of ωB97M-V's.", "its_parts_kJ_per_mol": {"ωB97M-V electronic energy": 195.8, "spin–orbit shift": -0.1, "PBE0-D3(BJ) zero-point energy": -17.4, "heating to 298 K": -0.3}, "PBE0-D3(BJ)_entropy_at_298_K_J_per_mol_K": 171, "ωB97M-V_Gibbs_energy_at_1_bar_kJ_per_mol": {"298 K": 127, "500 K": 90, "700 K": 54}, "D3(BJ)_dispersion's_part_of_PBE0's_value_kJ_per_mol": 21.2}, "barrier": {"path": "One step, in the reactant's spin, in which a hydrogen moves from the ligand's β carbon to the centre, through a four-membered ring. No other mechanism was searched, and one may be faster.", "search": "It's the lowest found in 40 tries with the learned potential OrbMol-v2, refined in PBE0-D3(BJ). It was followed downhill to both sides in PBE0-D3(BJ) too.", "check_against_measurements": "This reaction counts as unchecked, as the check had too few cases like it. A check on 9 measured activation energies (of β-hydride elimination from alkyls of B, Al and Ga, and of the decay of SiH4, Si2H6 and GeH4) missed its marks, as only 5 gave a saddle in PBE0. With ωB97M-V added for such saddles, 9 of the same cases give one, and ωB97M-V is off by a mean of 10 kJ/mol (6.3%), and most on Si2H6, whose saddle lies under its products. Its changes between like molecules are 83% off, and too few are clear for a verdict.", "from_the_separate_reactants_to_the_saddle_without_tunnelling": {"enthalpy_at_298_K_kJ_per_mol": {"ωB97M-V": 184.9, "PBE0-D3(BJ)": 196.6, "r²SCAN-D4": 189.6, "ωB97M(2)": 186.8, "CCSD(T)": 188.1}, "agreement": "The 5 values agree on its sign. They span 12 kJ/mol, or 6% of ωB97M-V's.", "its_parts_kJ_per_mol": {"ωB97M-V electronic energy": 198.0, "spin–orbit shift": 0.1, "PBE0-D3(BJ) zero-point energy": -10.1, "heating to 298 K": -3.1}, "PBE0-D3(BJ)_entropy_at_298_K_J_per_mol_K": -24, "ωB97M-V_Gibbs_energy_at_1_bar_kJ_per_mol": {"298 K": 192, "500 K": 195, "700 K": 198}, "D3(BJ)_dispersion's_part_of_PBE0's_value_kJ_per_mol": -3.4}, "saddle_in_PBE0-D3(BJ)": {"imaginary_wavenumber_cm⁻¹": 116, "breaking": [{"bond": "C–H", "length_Å": 2.167, "order": 0.1}, {"bond": "Hf–N", "length_Å": 2.65, "order": 0.23}], "forming": [{"bond": "Hf–H", "length_Å": 1.919, "order": 0.62}], "moving_hydrogen's_intrinsic_charge_e": -0.35, "centre's_intrinsic_charge_e": 1.24, "atoms_Å": "Hf 0.000 0.000 0.000; C 1.849 1.711 -0.215; C 2.161 0.621 -1.055; C 1.203 0.579 -2.093; C 0.293 1.632 -1.883; C 0.691 2.332 -0.719; H 2.377 1.999 0.680; H 2.981 -0.068 -0.931; H 1.161 -0.148 -2.889; H -0.574 1.843 -2.489; H 0.202 3.191 -0.289; C 0.233 -1.300 2.549; N 1.090 -0.649 1.581; C 2.434 -0.573 2.076; H 0.579 -2.319 2.779; H 0.188 -0.737 3.491; H -0.796 -1.384 2.182; H 3.099 -0.101 1.356; H 2.489 0.000 3.014; H 2.837 -1.573 2.292; C -0.952 -2.097 -2.111; N -0.423 -1.882 -0.785; C 0.147 -3.120 -0.308; H -1.371 -1.182 -2.527; H -0.170 -2.456 -2.799; H -1.744 -2.862 -2.118; H 0.918 -3.504 -0.996; H 0.612 -2.996 0.667; H -0.617 -3.908 -0.225; C -2.586 1.384 -0.213; N -2.455 0.345 -0.935; C -3.397 -0.728 -0.705; H -3.390 1.504 0.519; H -1.064 0.965 1.272; H -1.952 2.247 -0.383; H -3.831 -1.040 -1.657; H -4.204 -0.434 -0.025; H -2.867 -1.590 -0.290"}}, "rates": {"method": "Transition-state theory for this one path, with no tunnelling or recrossing. It's capped where the step or its reverse would outrun the collisions of hard spheres 5 Å across. It's the forward rate alone, in the high-pressure limit, so a small molecule at a reactor's pressure can be far slower, and a surface far faster. The rates aren't checked against measurements, and an error of 10 kJ/mol changes one 8-fold at 300 °C. The methods share their entropies, whose error can be tenfold too, and isn't in the spread.", "200 °C": {"log10_of_the_rate_per_s": {"ωB97M-V": -8.5, "PBE0-D3(BJ)": -9.8, "r²SCAN-D4": -9.0, "ωB97M(2)": -8.7, "CCSD(T)": -8.9}, "spread_across_methods_in_powers_of_ten": 1.3, "in_ωB97M-V": {"set_by": "the saddle", "ΔH_kJ_per_mol": 184, "log10_of_the_prefactor_of_exp(−ΔH/RT)_per_s": 11.8}}, "300 °C": {"log10_of_the_rate_per_s": {"ωB97M-V": -4.8, "PBE0-D3(BJ)": -5.9, "r²SCAN-D4": -5.2, "ωB97M(2)": -5.0, "CCSD(T)": -5.1}, "spread_across_methods_in_powers_of_ten": 1.1, "in_ωB97M-V": {"set_by": "the saddle", "ΔH_kJ_per_mol": 184, "log10_of_the_prefactor_of_exp(−ΔH/RT)_per_s": 12.0}}, "400 °C": {"log10_of_the_rate_per_s": {"ωB97M-V": -2.2, "PBE0-D3(BJ)": -3.1, "r²SCAN-D4": -2.6, "ωB97M(2)": -2.3, "CCSD(T)": -2.4}, "spread_across_methods_in_powers_of_ten": 0.9, "in_ωB97M-V": {"set_by": "the saddle", "ΔH_kJ_per_mol": 184, "log10_of_the_prefactor_of_exp(−ΔH/RT)_per_s": 12.1}}}, "species": [{"species": "HfCp(NMe2)3", "name": "(cyclopentadienyl)tris(dimethylamido)hafnium", "formula": "C11H23HfN3", "spin": "singlet", "starts_relaxed": {"by the learned potential": 44, "by DFT, until clearly higher": 1}, "in_PBE0-D3(BJ)": {"bonds_to_the_centre": [{"ligand": "Cp", "count": 1, "binds": "by 5 of its 5 possible donor atoms", "distances_Å": {"Hf–C": [2.515, 2.531, 2.541, 2.555, 2.555]}, "sum_of_those_bonds'_orders": 1.02, "ligand's_intrinsic_charge_e": -0.39}, {"ligand": "NMe2", "count": 3, "distances_Å": {"Hf–N": 2.044}, "bond_order": 0.98, "relaxed_force_constant_N_per_m": 293, "ligand's_intrinsic_charge_e": -0.31}], "angles_degrees": {"Cp–Hf–N": [112, 116, 118], "N–Hf–N": [102, 103, 105]}, "centre's_charge_e": {"intrinsic": 1.34, "Bader": 2.39}, "dipole_moment_D": 0.19, "highest_filled_level_eV": -5.57, "orbital_gap_eV": 5.29, "zero_point_energy_kJ_per_mol": 862.3, "entropy_at_298_K_J_per_mol_K": 610, "strongest_harmonic_infrared_bands_[cm⁻¹,km/mol]": [[992, 345], [1286, 141], [2955, 401], [2964, 403], [2994, 210]], "atoms_Å": "Hf 0.000 0.000 0.000; C 1.591 1.993 -0.160; C 2.215 0.937 -0.863; C 1.432 0.645 -1.997; C 0.316 1.507 -1.988; C 0.419 2.345 -0.854; H 1.942 2.438 0.759; H 3.131 0.439 -0.586; H 1.637 -0.121 -2.729; H -0.480 1.530 -2.718; H -0.286 3.110 -0.569; C -0.023 -1.059 2.782; N 0.843 -0.414 1.815; C 2.146 -0.202 2.388; H 0.371 -2.041 3.083; H -0.124 -0.457 3.697; H -1.024 -1.212 2.374; H 2.816 0.292 1.687; H 2.092 0.417 3.296; H 2.616 -1.153 2.682; C -0.749 -1.980 -2.220; N -0.263 -1.824 -0.874; C 0.081 -3.098 -0.294; H -1.024 -1.017 -2.659; H 0.000 -2.445 -2.880; H -1.646 -2.616 -2.254; H 0.857 -3.615 -0.878; H 0.458 -2.973 0.722; H -0.790 -3.770 -0.252; C -2.194 1.663 1.295; N -1.924 0.501 0.488; C -3.140 -0.133 0.053; H -2.802 1.408 2.176; H -1.268 2.110 1.667; H -2.741 2.442 0.741; H -2.921 -1.028 -0.531; H -3.758 0.536 -0.567; H -3.764 -0.437 0.908"}}, {"species": "HfCpH(NMe2)2", "name": "(cyclopentadienyl)bis(dimethylamido)hydridohafnium", "formula": "C9H18HfN2", "spin": "singlet", "starts_relaxed": {"by the learned potential": 32, "by DFT, until clearly higher": 1}, "in_PBE0-D3(BJ)": {"bonds_to_the_centre": [{"ligand": "Cp", "count": 1, "binds": "by 5 of its 5 possible donor atoms", "distances_Å": {"Hf–C": [2.485, 2.495, 2.502, 2.536, 2.544]}, "sum_of_those_bonds'_orders": 1.12, "ligand's_intrinsic_charge_e": -0.33}, {"ligand": "H", "count": 1, "distances_Å": {"Hf–H": 1.859}, "bond_order": 0.79, "relaxed_force_constant_N_per_m": 156, "ligand's_intrinsic_charge_e": -0.35}, {"ligand": "NMe2", "count": 1, "distances_Å": {"Hf–N": 2.033}, "bond_order": 0.99, "relaxed_force_constant_N_per_m": 300, "ligand's_intrinsic_charge_e": -0.3}, {"ligand": "NMe2", "count": 1, "distances_Å": {"Hf–N": 2.012}, "bond_order": 1.04, "relaxed_force_constant_N_per_m": 323, "ligand's_intrinsic_charge_e": -0.25}], "angles_degrees": {"Cp–Hf–H": [107], "Cp–Hf–N": [112, 121], "H–Hf–N": [103, 105], "N–Hf–N": [106]}, "centre's_charge_e": {"intrinsic": 1.22, "Bader": 2.28}, "dipole_moment_D": 1.8, "highest_filled_level_eV": -6.07, "orbital_gap_eV": 5.66, "zero_point_energy_kJ_per_mol": 665.8, "entropy_at_298_K_J_per_mol_K": 521, "strongest_harmonic_infrared_bands_[cm⁻¹,km/mol]": [[996, 120], [1650, 284], [2967, 298], [2977, 116], [3009, 141]], "atoms_Å": "Hf 0.000 0.000 0.000; C -2.324 -0.143 1.006; C -2.516 0.069 -0.371; C -1.988 1.337 -0.698; C -1.493 1.924 0.490; C -1.697 1.007 1.539; H -2.596 -1.027 1.560; H -2.952 -0.633 -1.065; H -1.975 1.790 -1.677; H -1.030 2.895 0.574; H -1.410 1.146 2.571; H 0.217 -1.448 1.145; C 2.698 1.482 -0.627; N 1.687 1.089 0.320; C 1.914 1.682 1.615; H 3.699 1.162 -0.305; H 2.733 2.575 -0.751; H 2.504 1.045 -1.608; H 1.150 1.371 2.333; H 1.908 2.782 1.572; H 2.883 1.376 2.033; C 1.387 -1.539 -1.882; N 0.167 -0.756 -1.857; C -0.534 -0.801 -3.107; H 2.098 -1.170 -2.634; H 1.188 -2.598 -2.089; H 1.899 -1.505 -0.908; H -1.444 -0.204 -3.061; H 0.082 -0.412 -3.930; H -0.816 -1.829 -3.376"}}, {"species": "MeN=CH2", "name": "N-methylmethanimine", "formula": "C2H5N", "smiles": "C=NC", "spin": "singlet"}], "run_times": ["search over shapes, conformers and spins, with the learned potential OrbMol-v2, 3 runs (8 to 38 atoms): 23 to 651 s each on 4 vCPUs (AMD EPYC).", "PBE0-D3(BJ) relaxations and vibrations, in the DFT code, 2 runs (30 to 38 atoms): 278 to 470 s each on 16 vCPUs (AMD EPYC).", "single points in four functionals, with PBE0's charges and bond orders, in the DFT code, 3 runs (30 to 38 atoms): 131 to 233 s each on 16 vCPUs (AMD EPYC).", "PBE0-D3(BJ) relaxations and vibrations, in the DFT code (8 atoms): 34 s on 4 vCPUs (AMD EPYC).", "single points in four functionals, with PBE0's charges and bond orders, in the DFT code (8 atoms): 23 s on 4 vCPUs (AMD EPYC).", "PBE0 single points without and with spin–orbit coupling, in the DFT code, 3 runs (30 to 38 atoms): 11 to 18 s each on 16 vCPUs (AMD EPYC).", "CCSD(T) in a triple-zeta basis, and MP2 in a quadruple-zeta one, in the DFT code, 2 runs (30 to 38 atoms): 70 to 158 s each on one H200.", "PBE0 single points without and with spin–orbit coupling, in the DFT code (8 atoms): 4 s on 4 vCPUs (AMD EPYC).", "CCSD(T) in a triple-zeta basis, and MP2 in a quadruple-zeta one, in the DFT code (8 atoms): 6 s on 8 vCPUs (AMD EPYC).", "search for the saddle point, with the learned potential OrbMol-v2 (38 atoms): 2,173 s on 4 vCPUs (AMD EPYC).", "PBE0-D3(BJ) saddle search and vibrations, in the DFT code (38 atoms): 1,270 s on 16 vCPUs (AMD EPYC).", "CCSD(T) in a triple-zeta basis, and MP2 in a quadruple-zeta one, in the DFT code (38 atoms): 173 s on one H100."]}